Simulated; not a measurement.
{"molecule": "LaPhCl2", "what": "The cross section and rate for the ionisation of dichloro(phenyl)lanthanum by electrons, with its polarisability, in the gas", "formula": "C6H5Cl2La", "ligands": {"Ph": "phenyl"}, "about": "Each species is calculated as one molecule in vacuum, in its lowest form found. Molecules are chosen to fill series, and some have never been made.", "note": "LaPhCl2 has 1 further La–C contact at a bonding distance (2.85 Å) and 1 further La–H contact at a bonding distance (2.55 Å).", "series": ["The ions of MPhCl2, in the gas", "The ions of LaCl2X, in the gas"], "method": {"structure": "The lowest form found of the neutral, a singlet, from starts that the learned potential OrbMol-v2 proposed. It was relaxed in ωB97X-D3(BJ), in PySCF.", "cross_section": "The binary-encounter-Bethe (BEB) model of Kim and Rudd (Phys. Rev. A 50, 3954), a formula with no fitted constant, on the binding and kinetic energies of Hartree–Fock orbitals from PySCF 2.15.1. Those are in def2-TZVP. The level with the largest share (98%) of the orbital that ωB97X-D3(BJ)'s ion lacks is moved to ωB97M-V's vertical ionisation energy, as is any that lies above that, and the others keep Hartree–Fock's energies, which are often too deep. The rates depend strongly on those levels, so they're rougher than the peak. It's the total over all the ions that a collision gives, but leaves out excitation followed by autoionisation. Orbitals of like energies are listed together. Atoms beyond Ne have that basis uncontracted, and SBKJC core potentials, after Huo and Kim (Chem. Phys. Lett. 319, 576). Ionisation from those cores is left out.", "on_G₀W₀'s_levels": "The same sum, on ωB97X-D3(BJ)'s orbitals in that basis, with their binding energies from PySCF's G₀W₀ (density-fitted, by analytic continuation), and with no level moved. Each estimates a band of the photoelectron spectrum, without spin–orbit coupling, though beyond about 20 eV a real band often breaks up into satellites. Levels that DFT puts deeper than 40 eV only keep DFT's energies, and are marked so. A level's make-up is Löwdin's, in the free atoms' orbitals.", "dipole_and_polarisability": "ωB97M-V without its VV10 term, in PySCF, with all electrons in x2c-TZVPPall and diffuse functions. The polarisability is the electronic part alone, from the dipole in small static fields."}, "checks_against_measurements": ["On 1 measured peak cross section of a transition metal's compound, BEB on Hartree–Fock's levels is off by 0.30 Å² (2.0%), but that is too few to judge. BEB on G₀W₀'s levels is off by 9.7%.", "The rates, and the cross sections away from the peak, aren't checked.", "On 23 measured first photoelectron bands of transition metals' compounds (mostly closed shells), G₀W₀ is off by a mean of 0.25 eV (2.6%) and at most 0.7 eV, which passes the limit of 5% that was set beforehand. Their deeper levels aren't checked.", "On 16 measured polarisabilities (of hydrides, halides, three metallocenes and OsO4), ωB97M-V is off by a mean of 0.31 Å³ (3.6%), which passes the limit of 6% that was set beforehand, as do its trends. It had no case like this one, so this counts as unchecked."], "vertical_ionisation_energy_eV": {"ωB97M-V": 8.95, "PBE0-D3(BJ)": 8.74, "r²SCAN-D4": 8.55, "B2GP-PLYP-D3(BJ)": 8.91, "CCSD(T)": 8.93}, "Hartree–Fock_orbitals_[binding_eV,kinetic_eV,electrons]": [[9.3, 27.3, 2], [9.7, 27.6, 2], [10.3, 35.5, 2, "moved to the ionisation energy"], [11.7, 22.5, 4], [11.9, 21.9, 4], [12.3, 23.6, 2], [12.6, 23.0, 2], [13.7, 37.1, 2], [14.0, 23.4, 2], [15.0, 35.1, 2], [16.3, 32.2, 2], [17.1, 39.3, 2], [17.5, 33.5, 2], [19.2, 26.7, 2], [22.4, 38.7, 4], [26.5, 21.1, 2], [26.9, 32.6, 2], [27.8, 34.1, 4], [28.9, 24.7, 2], [29.8, 23.1, 2], [30.2, 17.7, 2], [31.6, 37.7, 2], [49.6, 17.0, 2], [306.0, 435.9, 12]], "BEB_cross_section_Å²": {"10 eV": 0.337, "12 eV": 1.41, "15 eV": 4.63, "20 eV": 9.93, "30 eV": 16.9, "50 eV": 22.8, "70 eV": 23.8, "100 eV": 22.9, "200 eV": 17.9, "500 eV": 10.3, "1000 eV": 6.23}, "its_peak": {"eV": 70, "Å²": 23.8}, "BEB_rate_coefficient_for_Maxwellian_electrons_m³_per_s": {"kT = 2 eV": {"value": 8.2e-16, "with_the_methods'_highest_and_lowest_ionisation_energies": [8.2e-16, 8.9e-16]}, "kT = 3 eV": {"value": 6.1e-15, "with_the_methods'_highest_and_lowest_ionisation_energies": [6.1e-15, 6.4e-15]}, "kT = 5 eV": {"value": 3.7e-14, "with_the_methods'_highest_and_lowest_ionisation_energies": [3.7e-14, 3.8e-14]}, "kT = 10 eV": {"value": 1.8e-13, "with_the_methods'_highest_and_lowest_ionisation_energies": [1.8e-13, 1.8e-13]}}, "on_G₀W₀'s_levels": {"G₀W₀_levels_[binding_eV,kinetic_eV,electrons,make-up]": [[9.1, 35.8, 2, "63% C 2p"], [9.4, 29.5, 2, "95% C 2p"], [9.6, 29.7, 2, "96% C 2p"], [11.0, 22.8, 4, "96% Cl 3p"], [11.2, 22.1, 4, "89% Cl 3p"], [11.4, 23.7, 2, "83% Cl 3p"], [11.8, 23.0, 2, "87% Cl 3p"], [12.5, 37.8, 2, "68% C 2p, 29% H 1s"], [12.8, 24.9, 2, "93% C 2p"], [13.6, 35.9, 2, "69% C 2p, 24% H 1s"], [14.8, 33.2, 2, "71% C 2p, 25% H 1s"], [15.2, 39.5, 2, "93% C 2p"], [15.8, 34.4, 2, "47% C 2p, 35% H 1s"], [17.4, 27.5, 2, "60% C 2p, 27% H 1s"], [19.4, 39.6, 2, "55% C 2p, 28% C 2s"], [19.9, 39.0, 2, "48% C 2p, 30% C 2s"], [22.7, 19.0, 2, "76% Cl 3s"], [23.2, 38.4, 2, "43% C 2s, 23% C 2p"], [23.6, 34.3, 2, "40% C 2s, 27% Cl 3s"], [23.7, 29.4, 2, "42% Cl 3s, 31% C 2s"], [26.4, 28.5, 4, "66% La 5p"], [26.8, 20.2, 2, "78% La 5p"], [26.9, 29.3, 2, "45% La 5p, 37% C 2s"], [44.8, 17.2, 2, "97% La 5s", "DFT's"], [280.0, 435.4, 12, "99% C 1s", "DFT's"]], "BEB_cross_section_Å²": {"10 eV": 0.283, "12 eV": 1.78, "15 eV": 5.64, "20 eV": 11.7, "30 eV": 19.7, "50 eV": 25.8, "70 eV": 26.8, "100 eV": 25.6, "200 eV": 19.8, "500 eV": 11.4, "1000 eV": 6.82}, "its_peak": {"eV": 68, "Å²": 26.8}, "BEB_rate_coefficient_for_Maxwellian_electrons_m³_per_s": {"kT = 2 eV": 9.5e-16, "kT = 3 eV": 7.2e-15, "kT = 5 eV": 4.3e-14, "kT = 10 eV": 2e-13}, "agreement": "Its first level, at 9.14 eV, is 2% above ωB97M-V's vertical ionisation energy. Its peak is 12% above that on Hartree–Fock's levels, and its rate at kT = 3 eV is 18% above theirs."}, "in_ωB97M-V": {"dipole_moment_D": 4.49, "mean_polarisability_Å³": 21.7}, "atoms_in_ωB97X-D3(BJ)_Å": "La 0.000 0.000 0.000; C 1.752 0.320 -3.275; C 2.062 -0.455 -4.391; C 1.613 -1.782 -4.484; C 0.855 -2.331 -3.456; C 0.560 -1.526 -2.345; C 0.987 -0.199 -2.213; H 2.117 1.352 -3.233; H 2.661 -0.031 -5.202; H 1.861 -2.383 -5.364; H 0.499 -3.363 -3.516; H -0.053 -2.024 -1.553; Cl 1.758 0.026 1.926; Cl -2.149 1.477 0.147", "run_times": ["ωB97X-D3(BJ) relaxations of a neutral species, with its vibrations, and its single points in four functionals and with spin–orbit coupling, and its ions at that structure, its Hartree–Fock orbitals and its dipole in small fields, in PySCF (14 atoms): 1,228 s on 8 vCPUs (AMD EPYC).", "ωB97X-D3(BJ) single points of a neutral and its cation, with the neutral's Hartree–Fock orbitals and G0W0 levels, in PySCF (14 atoms): 234 s on 8 vCPUs (AMD EPYC)."]}